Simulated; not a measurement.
{"formula": "NiPtO4", "space_group": "Cmmm", "property": "lattice thermal conductivity", "of": {"temperature_K": 600}, "method": {"name": "the phonons' Boltzmann equation with three-phonon, four-phonon and isotope scattering but none by electrons or spins, and wave-like tunnelling between branches, on forces from r²SCAN+U", "program": "The DFT code, phono3py 4.13 and FourPhonon 1.3, with our own scripts for the force constants", "known_error": "In our test on six metals, against the lattice's part in published calculations that have the electrons' scattering, three came within 15% and three were about 2 to 4 times too high, and four carbides and nitrides that we checked for their high values were 4 to 9 times too high."}, "notes": ["Ni and Pt are ordered here on sites with like surroundings, over which a real sample may mix them at random. The conductivity is the ordered model's. Scattering by disorder is left out, so the disordered alloy's may be several times lower, above all where it mixes unlike masses.", "The conductivity is a mean over directions, for the perfect lattice as it is at 0 K, whether or not that survives to this temperature.", "The force constants were fitted to the forces in 40 randomly displaced supercells, without the long-range forces of Born charges, which need a gap.", "The strongest bonds set the cubic forces' share, which says little of a loosely held atom.", "The carriers' medians are weighted by the heat that each mode carries, and that of the free path needn't be the product of the other two. These medians follow whichever modes still carry the heat, so more scattering can raise them.", "The carriers' speed along a direction is only its part that way, and the figures that name no direction are of the mean.", "Branches are counted from the lowest at each wavevector.", "The phonons' mesh has 2,142 wavevectors, and a listed mode's share of the heat is that of all its equivalent wavevectors together. The modes nearest Γ also stand for the longer waves that the mesh misses, so their shares, and those of the lowest frequencies, depend on the mesh.", "Tunnelling between branches is in the conductivity, and is left out of the shares of the heat and of the medians.", "The grains' walls are taken to scatter every phonon. The values by axis within one grain include tunnelling.", "An element's sites are numbered in the order in which the structure lists them.", "The heat capacity and the diffusivity too are the vibrations' alone.", "The supercells' electrons are smeared by 0.2 eV, which weakens any anomaly that comes from the Fermi surface.", "Wavevectors q are in the reciprocal axes of the conventional cell.", "The values leave out spin–orbit coupling.", "The remaining notes are on the crystal's structure and ground state.", "The magnetic orders were compared without spin–orbit coupling, which is strong on Pt, and can change which is lowest.", "r²SCAN+U can choose the wrong magnetic order, or give one to a crystal that really has none."], "caution": "Some of these results are doubtful; see the notes after them.", "values": {"conductivity_W_per_m_K": 21, "conductivity_by_axis_W_per_m_K": {"a": 15, "b": 7.5, "c": 40}, "isotopically_pure_conductivity_W_per_m_K": 21, "conductivity_in_100_nm_grains_W_per_m_K": 14, "conductivity_by_axis_within_one_100_nm_grain_W_per_m_K": {"a": 9.4, "b": 4.6, "c": 28}, "frequency_below_which_heat_is_carried_in_100_nm_grains_cm-1": {"50%": 125, "90%": 259}, "percent_of_heat_by_the_lowest_three_branches_in_100_nm_grains": 77, "lattice_thermal_diffusivity_mm2_per_s": 5.8, "isochoric_heat_capacity_MJ_per_m3_K": 3.62, "heat_carriers": {"median_free_path_nm": 34, "median_speed_km_per_s": 3.3, "median_lifetime_ps": 9.8, "percent_of_heat_capacity_that_carries_half_the_heat": 2.7}, "heat_carriers_along_the_best_direction": {"median_speed_km_per_s": 3.1, "median_lifetime_ps": 8.5, "percent_of_heat_capacity_that_carries_half_the_heat": 2.4}, "heat_carriers_along_the_worst_direction": {"median_speed_km_per_s": 1.9, "median_lifetime_ps": 12, "percent_of_heat_capacity_that_carries_half_the_heat": 0.56}, "frequency_below_which_heat_is_carried_cm-1": {"50%": 107, "90%": 219}, "percent_of_heat_by_frequency_cm-1": {"0 to 50": 19, "50 to 100": 26, "100 to 150": 28, "150 to 200": 14, "200 to 250": 5, "250 to 300": 2, "300 to 350": 2, "over 350": 3}, "percent_of_heat_by_branch": {"1": 32, "2": 24, "3": 28, "4": 4, "5": 4, "6": 1, "7 to 18": 7}, "modes_that_carry_the_most_heat": [{"branch": 2, "at": "q = (0, 1/7, 0)", "equivalent_wavevectors": 2, "frequency_cm-1": 23, "speed_km_per_s": 3.1, "lifetime_ps": 260, "percent_of_heat": 1.7}, {"branch": 3, "at": "q = (0, 0, 1/17)", "equivalent_wavevectors": 2, "frequency_cm-1": 46, "speed_km_per_s": 7.2, "lifetime_ps": 55, "percent_of_heat": 1.6}, {"branch": 1, "at": "q = (0, 0, 1/17)", "equivalent_wavevectors": 2, "frequency_cm-1": 21, "speed_km_per_s": 3.4, "lifetime_ps": 240, "percent_of_heat": 1.5}, {"branch": 1, "at": "q = (1/9, 0, 0)", "equivalent_wavevectors": 2, "frequency_cm-1": 12, "speed_km_per_s": 2.0, "lifetime_ps": 730, "percent_of_heat": 1.5}, {"branch": 1, "at": "q = (1/9, 0, 1/17)", "equivalent_wavevectors": 4, "frequency_cm-1": 24, "speed_km_per_s": 3.1, "lifetime_ps": 160, "percent_of_heat": 1.4}, {"branch": 2, "at": "q = (0, 0, 1/17)", "equivalent_wavevectors": 2, "frequency_cm-1": 22, "speed_km_per_s": 3.5, "lifetime_ps": 160, "percent_of_heat": 1.1}, {"branch": 3, "at": "q = (1/9, 1/7, 1/17)", "equivalent_wavevectors": 8, "frequency_cm-1": 64, "speed_km_per_s": 5.9, "lifetime_ps": 17, "percent_of_heat": 1.0}, {"branch": 3, "at": "q = (1/9, 1/7, 2/17)", "equivalent_wavevectors": 8, "frequency_cm-1": 101, "speed_km_per_s": 6.4, "lifetime_ps": 16, "percent_of_heat": 1.0}], "heat_capacity_weighted_anharmonic_linewidth_percent_of_frequency": 1.4, "cubic_forces_at_classical_thermal_displacements_percent_of_harmonic": 18, "four_phonon_percent_of_heat_carrying_phonons_scattering": 11, "tunnelling_percent_of_conductivity": 1}, "structure": {"cell": {"a": 6.255, "b": 6.547, "c": 3.062}, "sites": [["Ni", "2a", 0, 0, 0], ["Pt", "2c", 0.5, 0, 0.5], ["O", "4h", 0.1945, 0, 0.5], ["O", "4i", 0, 0.31, 0]], "relaxed_in": "r²SCAN+U (U = 2.4 eV on Ni)", "starting_structure": "a calculated one from the Open Quantum Materials Database"}, "ground_state": {"method": "r²SCAN+U", "program": "dft", "energy_above_hull_meV_per_atom": 41, "magnetic_order": "antiferromagnetic", "kind_of_order_is_decided_in_this_method": false}, "notes_on_the_results": {"notes": ["The forces are those of the antiferromagnetic state that was calculated, at 0 K. Its spins or orbitals then have less symmetry than the crystal, so the fit averages the force constants over their domains, and misses the harmonic forces by 5.6%. Heat that the spins carry is left out, and so is their scattering of phonons. That scattering would lower the lattice's part, above all where the spins are disordered.", "In r²SCAN+U the crystal has no gap, or one of under 0.1 eV. Heat that electrons carry, which is most of a good metal's, is left out, and so is their scattering of phonons. In our test, InAs, InSb and black phosphorus, whose calculated gaps are under 0.1 eV, came within 13% of their measured conductivities. Cu, TiC and θ-TaN came within 15% of the lattice's part in published calculations that have that scattering, but W was 4 times as high. Al was about 2 to 3.5 times as high as published even without it. TiN, HfN, TaC and NbC, which were checked for their high values, were 4 to 9 times as high as published lattice parts.", "The conductivity would be 15% higher without four-phonon scattering, and 3% lower in the relaxation-time approximation.", "Our own correction for the longest sound waves, which phono3py's mesh samples poorly, gives 7% of the conductivity.", "By the fitted force constants, the lowest optical mode at Γ is 113 cm⁻¹, with 100% of its kinetic energy on O (55% on O1 and 45% on O2); and the lowest mode of the waves that double the cell, at the zone-boundary point q = (1, 0, 0), is 72 cm⁻¹, moving the atoms mostly along a, with 68% of its kinetic energy on Pt, 17% on Ni and 15% on O. A mode can be low because its atoms are heavy, so these shares needn't show which atom is held most loosely.", "A separate calculation of its harmonic spectrum, by frozen waves, found no imaginary mode at its own wavevectors.", "The remaining notes are on the crystal's structure and ground state.", "The crystal's relaxation began in space group P2/m with 6 atoms in the primitive cell, and ended within 0.03 Å of the higher symmetry of space group Cmmm.", "The magnetic order is undecided, since the lowest states are too close to rank with confidence.", "In its magnetic order, a distortion shifts atoms by up to 0.04 Å, which is averaged out in the structure that is given.", "The crystal comes out as a metal with its U, which suits insulators: a U favours moments, and an order of charges or orbitals that would open a gap can be missed.", "Spin–orbit coupling takes the ground state's density of states at the Fermi level from 0.11 to 0.14 per eV per atom."]}, "run_times": {"this_property": ["Drawing of randomly displaced supercells: 2 s on 4 vCPUs (AMD EPYC).", "r²SCAN+U single point, 44 runs (spin-polarised): from 53 s (72 atoms, 24 k-points) to 11 min (120 atoms, 36 k-points) on 16 vCPUs, summing to 3.4 h.", "phono3py and FourPhonon, phonon Boltzmann transport with three-phonon scattering and randomly sampled four-phonon processes, after a fit of force constants to given forces (6 atoms, 2,142 three-phonon q-points): 3.9 min on 16 vCPUs (AMD EPYC).", "Together these used 55 vCPU-hours."]}}